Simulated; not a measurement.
{"formula": "Y2O3", "space_group": "P-3m1", "property": "point defect", "of": {"defect": "Zr on Y's site"}, "method": {"name": "HSE06 supercell at one k-point, with the atoms held where r²SCAN left them after a search in PBEsol, and corrected for its size", "program": "VASP 6.6.1, with our DFT code for the band gap and the permittivities, and pydefect 0.10.1 for the correction", "known_error": "Twenty donors' levels were 0.13 eV from measured ones on average, but the eight deeper than 0.1 eV were 0.3 off and the worst 1.2."}, "notes": ["Charges from +1 to −1 were calculated, in a supercell of 70 atoms whose images lie 9.7 Å apart. There, at one mean-value k-point, away from Γ, VASP relaxed eleven defect structures with PBEsol, and then, with r²SCAN, the best at each charge that the defect held. A relaxation stops, often at its first step in the second functional, once it is predicted to gain under 4 meV more in the first or 8 meV in the second, and that gain is counted. One that runs out of steps may have up to 50 meV left. The size correction (after Kumagai and Oba) uses a static permittivity of 18.7 to 19.1 by axis.", "VASP then ran HSE06 on four of the defect's structures and on the perfect cell, with the atoms held. Those are the states that were stable in r²SCAN or might become so, with any other spin that lay lowest in PBEsol but that neither of the two could hold, and the hybrid hasn't tested any other charge. The valence-band top is the perfect cell's highest level, moved by r²SCAN's step from its k-point to the true top, and the gap of 5.7 eV is HSE06's by our DFT code.", "Where Zr has a partly filled d or f shell, its levels are less sure, since its structures and spins come from semilocal functionals, and a hybrid too can misplace such a shell.", "Only the nearest neighbours are listed, so longer bonds may be left out.", "The remaining notes are on the crystal's structure and ground state.", "The gap in r²SCAN is typically 20 to 30% too narrow, by our tests."], "caution": "Some of these results are doubtful; see the notes after them.", "structure": {"cell": {"a": 3.656, "c": 5.847}, "sites": [["Y", "2d", "1/3", "2/3", 0.2492], ["O", "1a", 0, 0, 0], ["O", "2d", "1/3", "2/3", 0.6467]], "relaxed_in": "r²SCAN", "starting_structure": "a calculated one from the Open Quantum Materials Database"}, "values": {"host_band_gap_eV": 5.75, "stable_charges": [1, 0, -1], "transition_levels": [{"charges": "+1/0", "above_valence_band_eV": 5.05, "below_conduction_band_eV": 0.69}, {"charges": "0/-1", "above_valence_band_eV": 5.2, "below_conduction_band_eV": 0.54}]}, "ground_state": {"method": "r²SCAN", "program": "our DFT code", "energy_above_hull_meV_per_atom": 55, "magnetic_order": "none"}, "notes_on_the_results": {"notes": ["As the Fermi level rises through the gap, the defect's charge goes from +1 to 0, then −1. (+1/0) lies 5.05 eV above the valence-band top and 0.69 eV below the conduction-band bottom. (0/−1) lies 5.20 eV above the valence-band top and 0.54 eV below the conduction-band bottom.", "Counting from the valence-band top, the study from r²SCAN's energies, in the same gap, has (+1/0) at 4.72 eV; (0/−1) unsettled at 5.52 eV. That study's energy at a charge of 0 isn't plain r²SCAN's, whose self-interaction tends to spread a carrier. The trapped electron's energy is taken from its orbital, as calculated in the same structure without that carrier. Not all of that study's levels are settled.", "At a charge of +1, it has 7 O at 2.07 to 2.47 Å, where Y had 7 O at 2.20 to 2.56 Å. At a charge of 0, with one unpaired electron and 60% of the atoms' spin on one Zr, it has 5 O at 2.07 to 2.21 Å, where Y had 7 O at 2.20 to 2.56 Å (of which 2 O are now 2.84 Å away), and lies 0.3 Å off the site. At a charge of −1, it has 5 O at 2.05 to 2.22 Å, where Y had 7 O at 2.20 to 2.56 Å (of which 2 O are now 2.94 to 2.97 Å away), and lies 0.4 Å off the site.", "With self-interaction taken out, the study in r²SCAN traps an electron 1.03 eV from the conduction-band bottom, at a charge of 0. Methods can differ by half an eV or more on such a carrier, even on one structure.", "The charge 0 is stable by only 0.08 eV, which is within this method's error, so it may not be stable at all. HSE06 often makes so wide a gap too narrow, by a few tenths of an eV or, in the widest, by over 2 eV, so levels may lie further from one edge or both than is given, and one just inside the true gap may be missed.", "The remaining notes are on the crystal's structure and ground state.", "The crystal lies 55 meV per atom above another structure of this formula, a measured one (COD 1513300) in space group Ia-3."]}, "run_times": {"this_property": ["Our DFT code, r²SCAN single point (5 atoms, 196 k-points): 2 s on 4 vCPUs (AMD EPYC 9R45).", "Our DFT code, HSE06 single point with band energies (5 atoms, 100 k-points, bands at 2 k-points): 12 s on 16 vCPUs (AMD EPYC).", "Our DFT code, r²SCAN single point with band energies (5 atoms, 320 k-points, bands at 4 k-points): 6 s on 4 vCPUs (AMD EPYC).", "Our DFT code, r²SCAN DFPT Γ-point phonons, permittivity and Born charges with their ground state (5 atoms, 196 k-points, further k-points of its own for the field's response): 24 s on 4 vCPUs (Intel Xeon Platinum 8175M).", "pydefect, finite-size charge corrections, 20 runs: 2 to 5 s each on 4 vCPUs, summing to 55 s.", "Its runs, timed or not, include those on the perfect crystal, and the semilocal search for the defect's structures."]}}